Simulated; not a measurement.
{"formula": "Ba2Ir2Ge2B", "space_group": "C2/m", "property": "orbital make-up of the electronic states", "method": {"name": "r²SCAN, with Löwdin's projections of the states", "program": "our DFT code", "known_error": "In our tests on 61 crystals, our DFT code and VASP agreed within 0.05 eV on a centre and 1 point on a share nine times in ten, but another choice of orbitals often changes a share by 10 to 60% of itself, and typically moves a centre by 0.1 eV, or by 0.3 for an early metal's d and 0.7 for a metal's p."}, "notes": ["Our DFT code projects the states on free atoms' orbitals, made orthogonal by Löwdin's method, and our own script averages over energy, so counts and shares are approximate.", "A shell's centre is the mean energy of the middle 80% of its filled states, over all its element's atoms, and its marks are the means around their 10% and 90% points. Its count includes its share of the bonds, so a formally empty shell has one too.", "Energies are from the Fermi level, and states are counted down to −12 eV, or −17 for Ba 5p, Ge 4s, Ge 4p and B 2p. A shell may have gaps between its marks, so its centre is a mean and needn't be a level. Weight in a distant band can pull a mark far out, and the centre too.", "Densities of states are of both spins, and are converged to about 5%, except beside narrow peaks and in dips. Those at the Fermi level are averaged over about 0.1 eV, so beside a steep edge they take in its tail.", "The rest of the states lies in shells that aren't named, such as most elements' outer s, or in no orbital, as between the atoms. Most metals' empty p shells aren't projected on, so their neighbours' counts and shares take in part of that weight.", "The empty d shell of Ba is projected on for the shares, and not for the counts.", "The d shell of Ba is wide enough to take in part of the neighbours' states, so its weight at the Fermi level can be too high.", "These states are calculated without spin–orbit coupling, which would split Ba 5p and Ir 5d."], "structure": {"cell": {"a": 11.874, "b": 4.328, "c": 7.862, "beta": 125.55}, "sites": [["Ba", "4i", 0.4404, 0, 0.6799], ["Ir", "4i", 0.1851, 0, 0.0661], ["Ge", "4i", 0.2037, 0, 0.77], ["B", "2a", 0, 0, 0]], "relaxed_in": "r²SCAN", "starting_structure": "a calculated one from the Alexandria database"}, "values": {"filled_shells": {"Ba 5p": {"electrons_per_atom": 6.0, "centre_eV": -13.77, "lower_mark_eV": -14.1, "upper_mark_eV": -13.0}, "Ir 5d": {"electrons_per_atom": 8.0, "centre_eV": -3.37, "lower_mark_eV": -5.6, "upper_mark_eV": -1.5}, "Ge 4s": {"electrons_per_atom": 1.6, "centre_eV": -8.73, "lower_mark_eV": -10.1, "upper_mark_eV": -3.4}, "Ge 4p": {"electrons_per_atom": 3.2, "centre_eV": -2.94, "lower_mark_eV": -5.8, "upper_mark_eV": -0.8}, "B 2p": {"electrons_per_atom": 2.5, "centre_eV": -3.44, "lower_mark_eV": -6.5, "upper_mark_eV": -1.1}}, "states_at_the_fermi_level_per_eV_per_atom": 0.33, "mean_states_per_eV_per_atom_in_ranges_from_the_fermi_level": {"−1.5 to 0 eV": 0.4, "−0.3 to 0 eV": 0.28, "0 to 0.3 eV": 0.41, "0 to 1.5 eV": 0.44}, "shares_at_the_fermi_level_percent": {"Ba 5d": 29, "Ge 4p": 27, "Ir 5d": 27, "B 2p": 7, "Ge 4s": 1, "the rest": 9}, "states_at_the_fermi_level_per_eV_per_atom_of_its_element": {"Ba 5d": 0.33, "Ir 5d": 0.3, "Ge 4s": 0.012, "Ge 4p": 0.31, "B 2p": 0.16}}, "ground_state": {"method": "r²SCAN", "program": "our DFT code", "energy_above_hull_meV_per_atom": 0, "magnetic_order": "none"}, "notes_on_the_results": {"notes": ["Within 1.5 eV of the Fermi level the density of states, per eV and atom and averaged over about 0.1 eV, is highest (0.70) at −1.10 eV. Within 1.5 eV of the Fermi level it is lowest (0.26) at −0.45 eV."]}, "run_times": {"this_property": ["Our DFT code, r²SCAN single point with density of states, 2 runs (7 atoms, 9×9×9 k-mesh, 17×17×17 k-mesh for the density of states): 54 to 63 s each on 16 vCPUs (AMD EPYC).", "Of these, the runs added for the analysis of the shells (methods run: r²SCAN) used 17 vCPU-minutes.", "Of these, the runs added for the analysis of the Fermi level (methods run: r²SCAN) used 14 vCPU-minutes.", "A calculation may also rest on runs that weren't added for it."]}}